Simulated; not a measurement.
{"series": "Atoms on a site of Se, beside a vacancy on a site of Se across the layer, in monolayer SnSe₂", "what_changes": "what is put in", "about": "These values are gathered from the members' own records, and the series may have further members that aren't given here. A pair of members is compared in the methods that have both. The methods disagree on it if two put it in opposite orders, each by more than any stated margin, and it's otherwise too close to tell if one is within that margin. Signs are counted likewise. A percentage is null where the mean size is within the margin. Agreement between methods doesn't show that they're right.", "quantities": [{"quantity": "the neutral defect's formation energy, with every element from its own phase, in eV", "methods_and_checks": ["Plane-wave DFT, of single defects or pairs in free-standing monolayers, in cells of 72 to 252 sites at Γ, with no spin–orbit coupling. Each charge's lowest shape and spin was searched for, and charged cells are corrected to a lone defect. HSE06, r²SCAN+rVV10 and rev-vdW-DF2 are relaxed on their own lattices. The screened hybrid, whose exact exchange follows the sheet's screening, is a single point on HSE06's structure. X_Y is X on a site of Y, v a vacancy, ad an adatom and i an interstitial. The levels missed their lab check, by about 15% of the gap against 12 that were measured on substrates, and ordered those no better than chance. HSE06's type of doping was right in 24 of 26 cases. No formation energy was checked against a measurement."], "members": [{"member": "v_Se–v_Se(across)", "note": "The defect overlaps its images, so this value depends on the cell's size. In r²SCAN+rVV10 it moves by +0.13 eV from Γ to the zone's boundary. The defect bends or strains the whole cell, so its energies depend on the cell's size, and a substrate would change them.", "HSE06": 1.82, "r²SCAN+rVV10": 2.17, "rev-vdW-DF2": 1.28}, {"member": "Sn_Se–v_Se(across)", "note": "The defect overlaps its images, so this value depends on the cell's size. In r²SCAN+rVV10 it moves by +0.13 eV from Γ to the zone's boundary.", "HSE06": 1.52, "r²SCAN+rVV10": 1.84, "rev-vdW-DF2": 0.74}], "agreement": {"margin": 0.1, "all methods": {"on_each_member's_sign": {"agree": 2, "disagree": 0}, "on_each_pair's_order": {"agree": 1, "disagree": 0}}, "r²SCAN+rVV10 against HSE06": {"on_each_member's_sign": {"agree": 2, "disagree": 0}, "on_each_pair's_order": {"agree": 1, "disagree": 0}, "mean_difference": 0.335, "mean_absolute_difference_as_percent_of_the_mean_size": 20.1, "mean_absolute_difference_in_changes_between_members_as_percent_of_their_mean_size": 10.0}, "rev-vdW-DF2 against HSE06": {"on_each_member's_sign": {"agree": 2, "disagree": 0}, "on_each_pair's_order": {"agree": 1, "disagree": 0}, "mean_difference": -0.66, "mean_absolute_difference_as_percent_of_the_mean_size": 39.5, "mean_absolute_difference_in_changes_between_members_as_percent_of_their_mean_size": 80.0}}}, {"quantity": "the (+1/0) level, in eV above the middle of each method's own gap", "methods_and_checks": ["Plane-wave DFT, of single defects or pairs in free-standing monolayers, in cells of 72 to 252 sites at Γ, with no spin–orbit coupling. Each charge's lowest shape and spin was searched for, and charged cells are corrected to a lone defect. HSE06, r²SCAN+rVV10 and rev-vdW-DF2 are relaxed on their own lattices. The screened hybrid, whose exact exchange follows the sheet's screening, is a single point on HSE06's structure. X_Y is X on a site of Y, v a vacancy, ad an adatom and i an interstitial. The levels missed their lab check, by about 15% of the gap against 12 that were measured on substrates, and ordered those no better than chance. HSE06's type of doping was right in 24 of 26 cases. No formation energy was checked against a measurement."], "members": [{"member": "v_Se–v_Se(across)", "note": "HSE06's gap is 1.52 eV.", "HSE06": -0.05, "screened hybrid": -0.02, "r²SCAN+rVV10": -0.02, "rev-vdW-DF2": -0.13}, {"member": "Sn_Se–v_Se(across)", "note": "HSE06's gap is 1.52 eV.", "HSE06": -0.15, "screened hybrid": -0.12, "r²SCAN+rVV10": -0.11, "rev-vdW-DF2": -0.19}], "agreement": {"margin": 0.1, "all methods": {"on_each_member's_sign": {"agree": 1, "disagree": 0, "too_close_to_tell": 1}, "on_each_pair's_order": {"agree": 0, "disagree": 0, "too_close_to_tell": 1}}, "screened hybrid against HSE06": {"on_each_member's_sign": {"agree": 1, "disagree": 0, "too_close_to_tell": 1}, "on_each_pair's_order": {"agree": 0, "disagree": 0, "too_close_to_tell": 1}, "mean_difference": 0.03, "mean_absolute_difference_as_percent_of_the_mean_size": null, "mean_absolute_difference_in_changes_between_members_as_percent_of_their_mean_size": null}, "r²SCAN+rVV10 against HSE06": {"on_each_member's_sign": {"agree": 1, "disagree": 0, "too_close_to_tell": 1}, "on_each_pair's_order": {"agree": 0, "disagree": 0, "too_close_to_tell": 1}, "mean_difference": 0.035, "mean_absolute_difference_as_percent_of_the_mean_size": null, "mean_absolute_difference_in_changes_between_members_as_percent_of_their_mean_size": null}, "rev-vdW-DF2 against HSE06": {"on_each_member's_sign": {"agree": 1, "disagree": 0, "too_close_to_tell": 1}, "on_each_pair's_order": {"agree": 0, "disagree": 0, "too_close_to_tell": 1}, "mean_difference": -0.06, "mean_absolute_difference_as_percent_of_the_mean_size": null, "mean_absolute_difference_in_changes_between_members_as_percent_of_their_mean_size": null}}}]}